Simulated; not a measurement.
{"formula": "K3CuO2", "space_group": "P4_12_12", "property": "band gap", "method": {"name": "HSE06, without phonons or spin–orbit coupling, but for the values that name the coupling", "program": "dft", "known_error": "In our tests on 80 compounds of Cu or Ag, HSE06 missed the measured gap by 0.35 eV on average, and was usually too narrow."}, "values": {"band_gap_eV": 3.26, "gap_type": "direct", "valence_top_at": "Γ", "conduction_bottom_at": "Γ", "least_direct_gap_eV": 3.26, "band_gap_with_spin_orbit_eV": 3.24}, "structure": {"cell": {"a": 8.563, "c": 13.178}, "sites": [["K", "4a", 0.0251, 0.0251, 0], ["K", "4a", 0.4419, 0.4419, 0], ["K", "8b", 0.0351, 0.4355, 0.0007], ["K", "8b", 0.1464, 0.7342, 0.8562], ["Cu", "8b", 0.2346, 0.236, 0.1668], ["O", "8b", 0.0251, 0.2365, 0.1674], ["O", "8b", 0.0564, 0.7323, 0.0787]], "relaxed_in": "r²SCAN", "starting_structure": "a calculated one from the Materials Project"}, "ground_state": {"method": "r²SCAN", "program": "dft", "energy_above_hull_meV_per_atom": 0, "band_gap_eV": 2.01, "magnetic_order": "none"}, "notes_on_the_results": {"notes": ["The gap with spin–orbit coupling is HSE06's, less the 0.02 eV that the coupling takes from the gap in r²SCAN on this structure."]}, "run_times": {"this_property": ["HSE06 single point with band energies (48 atoms, 8 k-points, bands at 3 k-points): 72 s on 32 vCPUs (Intel Xeon).", "r²SCAN+SOC single point with band energies (48 atoms, 18 k-points, with a search for the band edges over many further k-points): 6.2 min on 16 vCPUs (AMD EPYC).", "Together these used 2.3 vCPU-hours.", "Of these, the runs added for a study of the band edges with spin–orbit coupling (methods run: r²SCAN+SOC) used 99 vCPU-minutes.", "A calculation may also rest on runs that weren't added for it."]}}